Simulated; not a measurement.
{"formula": "Sr2Pd6Ge", "space_group": "P-3m1", "property": "Bader charges", "method": {"name": "r²SCAN, with Bader's analysis of the density", "program": "our DFT code", "known_error": "In our tests on over 100 crystals, our DFT code's and VASP's mean charges of an element differed by 0.01 e in the median, and by about 0.3 e at most, in perchlorates, where our DFT code's match a calculation with all the electrons."}, "notes": ["A Bader charge is not an oxidation state: in a salt it's usually smaller, and in an alloy it also counts how the atoms share the space.", "Our own script averages the atoms' charges, and gives any maximum of the density on a bond between two like atoms of a non-metal or metalloid to those atoms.", "Electrons between the atoms, as in an electride, count as an atom's unless the density has a maximum there."], "structure": {"cell": {"a": 5.805, "c": 5.864}, "sites": [["Sr", "2d", "1/3", "2/3", 0.1748], ["Pd", "6i", 0.1698, 0.8302, 0.6906], ["Ge", "1a", 0, 0, 0]], "relaxed_in": "r²SCAN", "starting_structure": "a calculated one from the Alexandria database"}, "values": {"mean_charges_e": {"Sr": 1.35, "Pd": -0.5, "Ge": 0.32}, "mean_basin_volumes_Å3": {"Sr": 16.8, "Pd": 20.4, "Ge": 15.2}}, "ground_state": {"method": "r²SCAN", "program": "our DFT code", "energy_above_hull_meV_per_atom": 51, "magnetic_order": "none"}, "notes_on_the_results": {"notes": ["The remaining notes are on the crystal's structure and ground state.", "The crystal lies 51 meV per atom above another structure of this formula, one built by analogy with a form of Ac₂Pd₆Ge, in space group Fm-3m."]}, "run_times": {"this_property": ["Our DFT code, r²SCAN single point with Bader charges (9 atoms, 675 k-points): 40 s on 4 vCPUs (Intel Xeon)."]}}